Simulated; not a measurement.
{"formula": "K3As", "space_group": "P6_3/mmc", "property": "lattice thermal conductivity", "of": {"temperature_K": 300}, "method": {"name": "harmonic phonons by finite displacements in r²SCAN+rVV10", "program": "Our DFT code for the forces and phonopy 4.13 for the interpolation, with our own scripts for the force constants and sums", "known_error": "In our tests of r²SCAN, 11 of 136 crystals with a measured structure had an imaginary mode, and in 7 crystals whose lowest mode was at 20i to 73i cm⁻¹, VASP's lay within 9 cm⁻¹ of it."}, "caution": "Some of these results are doubtful; see the notes after them.", "structure": {"cell": {"a": 5.748, "c": 10.164}, "sites": [["K", "2b", 0, 0, 0.25], ["K", "4f", "1/3", "2/3", 0.5816], ["As", "2c", "1/3", "2/3", 0.25]], "relaxed_in": "r²SCAN+rVV10", "starting_structure": "a measured one from the Crystallography Open Database"}, "values": {"conductivity_W_per_m_K": null}, "ground_state": {"method": "r²SCAN+rVV10", "program": "our DFT code", "energy_above_hull_meV_per_atom": 0, "magnetic_order": "none"}, "notes_on_the_results": {"notes": ["No conductivity was calculated, since the Boltzmann equation needs every phonon to be real.", "There are imaginary modes at 1 of the 5 wavevectors that were calculated. The lowest calculated mode is 20i cm⁻¹ at K. It has 100% of its kinetic energy on K. K moves furthest. So the crystal would probably distort at 0 K, unless zero-point motion prevents it. Heat can make such a structure stable, which harmonic phonons can't show.", "The remaining notes are on the crystal's structure and ground state.", "At its size, the gap in r²SCAN+rVV10 is typically 20 to 40% too narrow, by our tests, and can be under half the real one."]}, "run_times": {"this_property": ["Our DFT code, r²SCAN+rVV10 single point, 2 runs (8 atoms): 17 s (256 k-points) and 17 s (300 k-points) on 4 vCPUs (AMD EPYC).", "Our DFT code, r²SCAN+rVV10 single point, 20 runs: from 18 s (8 atoms, 256 k-points) to 62 s (24 atoms, 100 k-points) on 16 vCPUs (AMD EPYC), summing to 11 min.", "Our DFT code, r²SCAN DFPT permittivity and Born charges with their ground state (8 atoms, 196 k-points, 405-point k-mesh for the density and further k-points of its own for the field's response): 65 s on 16 vCPUs (AMD EPYC).", "phonopy, phonon spectrum and thermal properties from given force constants (8 atoms): 2 s on 4 vCPUs (AMD EPYC).", "phonopy, phonon density of states from given force constants (8 atoms): 2 s on 4 vCPUs (AMD EPYC).", "Together these used 3.4 vCPU-hours."]}}